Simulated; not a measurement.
{"formula": "Cs2RbNpBr6", "space_group": "P2_1/c", "property": "refractive index and optical absorption", "method": {"name": "r²SCAN+rVV10 by independent particles, moved to HSE06's gap, without excitons, local fields, phonons or spin–orbit coupling", "program": "dft", "known_error": "We have no test on magnets, and in our tests on 54 other crystals with direct gaps over 1.2 eV, it missed the refractive index measured below the gap by 3% on average."}, "notes": ["In a magnet one shift for all transitions is crude, and those within an ion's own shell, which colour many such crystals, are missing. With Np, spin–orbit coupling could lower the edge by anything from almost nothing to about 1.2 eV, and no value from this spectrum is corrected for that. If p, d or f levels of Np form a band edge, spin–orbit coupling mixes them, which can brighten a weak or forbidden transition, though not one that parity forbids, and can shrink the spread between polarisations. r²SCAN+rVV10 misplaces the f levels of Np, so the transitions from or to them are unreliable.", "Spin–orbit coupling, which is left out, splits a partly filled f shell, and may change the gap and this spectrum markedly.", "The onsets share the error of HSE06's gap. We have no test on such magnets, and in our tests on four magnetic dioxides of actinides HSE06 missed the measured gap by 0.3 eV on average.", "The remaining notes are on the crystal's structure and ground state.", "A partly filled 5f shell has several states in r²SCAN, and a calculation can end in one that is up to 0.1 eV per atom above the lowest, with another gap and another ranking of the magnetic orders.", "The ground state's moments on neptunium are the spins alone, without the orbital moments that spin–orbit coupling brings. The real moments on neptunium, and their order, may be quite different, or they may vanish.", "r²SCAN puts the filled 5f levels of neptunium too high and the empty ones too low, so the real gap may be much wider than r²SCAN's, as it was by 1.5 to 2 eV in our tests of three dioxides.", "With spin–orbit coupling a gap in r²SCAN+rVV10 is usually too narrow, so it needn't be nearer the real one than the gap without.", "r²SCAN+rVV10 can choose the wrong magnetic order, or give one to a crystal that really has none."], "caution": "The crystal's structure or ground state is in some doubt; see the notes after the results.", "values": {"refractive_index_at_long_wavelengths": 1.66, "electronic_permittivity": 2.74, "refractive_index_at_589_nm": 1.68, "refractive_index_at_589_nm_by_polarisation": {"at 14° from a": 1.67, "at 20° from c": 1.68, "along b": 1.69}, "birefringence_at_long_wavelengths": 0.021, "birefringence_at_589_nm": 0.024, "abbe_number": 40, "onset_of_direct_absorption_at_1_per_μm_eV": 4.87, "onset_above_band_gap_eV": 1.06, "onset_of_direct_absorption_at_10_per_μm_eV": 5.06, "direct_absorption_at_589_nm_per_μm": 0, "efficiency_of_an_ideal_solar_cell_0.5_μm_thick_by_direct_absorption_percent": 0.0}, "structure": {"cell": {"a": 7.87, "b": 8.885, "c": 14.375, "beta": 124.17}, "sites": [["Cs", "4e", 0.2897, 0.0838, 0.7534], ["Rb", "2a", 0, 0, 0], ["Np", "2d", 0.5, 0, 0.5], ["Br", "4e", 0.1694, 0.0312, 0.2663], ["Br", "4e", 0.2396, 0.6695, 0.0451], ["Br", "4e", 0.3881, 0.2145, 0.0489]], "relaxed_in": "r²SCAN+rVV10", "starting_structure": "a calculated one from the Alexandria database"}, "ground_state": {"method": "r²SCAN+rVV10", "program": "dft", "energy_above_hull_meV_per_atom": 28, "magnetic_order": "ferromagnetic", "kind_of_order_is_decided_in_this_method": false}, "notes_on_the_results": {"notes": ["Every transition is moved up by 1.90 eV, which makes the least direct gap 3.83 eV, as in HSE06. The band gap in HSE06 is 3.81 eV, and without phonons nothing is absorbed between the two.", "The transition across r²SCAN+rVV10's least direct gap, at Γ, is forbidden or nearly so: its Kane energy 2|p|²/m is under 0.01 eV. No transition at that point up to 3.0 eV higher has a mean Kane energy of 1 eV.", "Direct absorption that is under 1 per μm, but can still matter in a thick piece, begins at the least direct gap of 3.83 eV.", "Some polarisation reaches 1 per μm at 4.85 eV, and at 5.02 eV all of them do, a spread of 0.17 eV. The first polarisation lies along b and the last at 12° from a, 90° apart.", "Up to 11 eV, the mean ε₂, smoothed by 0.1 eV, has peaks of 1.0 at 5.3 eV, 0.47 at 6.3 eV, 3.5 at 8.0 eV and 4.2 at 9.7 eV.", "The remaining notes are on the crystal's structure and ground state.", "The magnetic order is undecided, since the lowest states are too close to rank with confidence. The spins lie 7.9 Å or more apart and hardly couple, so they would be paramagnetic at all but the lowest temperatures."]}, "run_times": {"this_property": ["HSE06 single point with band energies, 2 runs (20 atoms, 12 k-points, bands at 7 k-points, spin-polarised): 12 to 17 min each on 32 vCPUs (Intel Xeon).", "PBEsol+U single point, 2 runs (20 atoms, 4 k-points, spin-polarised): 29 to 86 s each on 4 vCPUs (Intel Xeon).", "PBEsol+U single point (20 atoms, 4 k-points, spin-polarised): 59 s on 16 vCPUs (Intel Xeon).", "PBEsol+U search for the lowest filling of the orbitals (20 atoms, 4 k-points, spin-polarised, light settings): 6.7 min on 4 vCPUs (Intel Xeon).", "r²SCAN+rVV10 single point with independent-particle optics, 2 runs (20 atoms, 64 k-points, spin-polarised): 9.2 min (1 k-point for the optics, 68 empty bands) and 86 min (162 empty bands, k·p interpolation between the k-points) on 16 vCPUs (Intel Xeon).", "Together these used 42 vCPU-hours."]}}